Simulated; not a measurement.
{"material": "amorphous SiO₂/largely crystalline HfO₂ with an oxide layer of 50% Mg and 50% Nb, at 10.9×10¹⁴ cations/cm²", "family": "thinner and thicker dipole layers between amorphous silica and largely crystalline hafnia", "design": {"dopant": "Mg", "codopant": "Nb", "share": 50, "cations": 12}, "added_cations_1e14_per_cm2": {"Mg": 5.44, "Nb": 5.44}, "method": "Learned potentials made this structure. NEP89 quenched the two films, and PET-MAD relaxed them, and then, with every mass set to 25 u, melted the middle of the stack at 5000 K, held it at 3200 K for 4.5 ps, cooled it to 1400 K in 9 ps and then to 100 K, and relaxed it. r²SCAN at 500 eV (PAW, Γ point, dipole correction) then relaxed it for up to 12 steps, towards 0.12 eV/Å. Atoms tagged 0 stayed where the potentials put them, and those tagged 2 moved as one body. The undoped stacks' and crystalline oxides' values were calculated beforehand in the DFT code, with the same PAW files. A threshold shift is the vacuum step of a blank, which is the same stack with a layer of HfO₂, less this stack's. The blank's layer has as many cations as this one. What HSE06 adds to the blank is taken from a blank with eight. No cell was tested for whether bonds still join the silica to the hafnia.", "check_against_measurements": "At this dose the method failed its check. With La, Al and Y, mean shifts from the blank were 0.37 V off, where predicting no shift gives 0.29, though the three came out in the measured order. From the stack with no layer, which wasn't the check's zero, they were 0.20 V off. The measured values were interpolated or scaled from other doses, and the other elements and quantities are unchecked at this one. Measured with Mg alone, in other stacks: −0.2 V (Ritzenthaler et al., ICICDT 2015) and −0.5 V (Sato et al., VLSI Symposium 2008), both at unknown doses. No measured shift was compared for Nb.", "limits": "There is no silicon channel, gate metal or fixed charge, and the layer was put at the interface by hand. The potentials have no explicit long-range electrostatics. PET-MAD's energies favour large dipoles more than r²SCAN's do, so it probably exaggerates differences between layers. The slab's free faces can set its gap. The melt's height is fixed by an assumed volume for each oxide, which the added thickness mostly repeats.", "note": "This is one small glass. Its step scatters from glass to glass by 0.6 to 1.2 V, depending on the layer, so only the mean of many is a prediction. A state's shares are as the DFT code divides it among the atoms, and another division would give other shares.", "zero_of_the_shifts": "The blank only adds HfO₂ to HfO₂, which should shift nothing, yet its vacuum step lies 0.41 ± 0.05 V from that of the stack with no layer, for an unknown cause. So the zero of these shifts is unsure by about that much, and those from the blank were mostly more negative than the measured ones. This layer's mean shift is negative from the blank and positive from the stack with no layer, so the calculation doesn't show which way it moves a threshold.", "threshold_shift_of_all_cells_V": {"mean": -0.16, "standard_error": 0.075, "cells": 128, "mean_from_the_stack_with_no_layer": 0.25}, "r2SCAN": {"vacuum_step_hafnia_less_silica_eV": -0.961, "slab_gap_eV": 3.798, "highest_filled_state_shares": {"O": 0.94, "Si": 0.01, "Hf": 0.02, "Nb": 0.02, "Mg": 0.01}, "lowest_empty_state_shares": {"O": 0.32, "Si": 0.0, "Hf": 0.06, "Nb": 0.61, "Mg": 0.01}, "threshold_shift_V": -0.756, "largest_force_left_eV_per_angstrom": 0.079, "dopants": {"Mg": {"effective_coordination_number": 4.6, "oxygen_bond_angstrom": 2.032, "share_of_its_oxygens_on_Si": 0.23, "share_of_its_oxygens_on_Hf": 0.41}, "Nb": {"effective_coordination_number": 4.55, "oxygen_bond_angstrom": 1.921, "share_of_its_oxygens_on_Si": 0.11, "share_of_its_oxygens_on_Hf": 0.52}}, "Si_O_Si_bridges": 45, "oxygens_on_one_Si": 6, "O_O_bonds": 0}, "structure_from_the_learned_potentials": {"cell_angstrom": [10.5, 10.5, 30.0], "elements": "O O Si O O O O O O Si Si Si Si O O Si O Si O O O Si Si O O Si O O Si O O O O Si O Si Si O O Si O O O O O O O O Si O O O Si O O O O Si Si Si Si O Si Si O O O O O Si O O Hf O O Hf O Hf Hf O O O Hf Hf O O Hf O Hf O Hf O O O Hf O Hf O O O O O Hf O O O O O O O O O O O O O O O O Hf O O Hf Hf O O O Hf O O Hf Hf O O O Hf O O Hf Hf O Hf Hf Hf Nb Mg O Mg O O O O Mg O O O O Nb Nb O O O Mg O Nb O O O O O Mg Mg Nb O O O Nb", "tags": "110010010100100011101110111010101001111001101001011001010110000100111010212121212121211122222212111112212222111211112111111211222211222212212122111111111111111111111111111111111", "positions_angstrom": [[1.277, 4.078, 12.108], [4.462, 8.446, 9.832], [0.344, 5.976, 6.128], [9.718, 9.804, 5.317], [4.748, 1.131, 10.392], [4.152, 6.838, 7.815], [7.251, 0.693, 5.201], [8.773, 5.141, 13.487], [0.529, 8.757, 7.435], [6.96, 9.859, 12.636], [0.458, 9.596, 8.808], [3.5, 6.407, 6.388], [5.84, 5.533, 11.763], [6.832, 5.11, 6.678], [0.654, 3.058, 7.86], [5.507, 4.121, 6.547], [6.95, 10.478, 9.656], [9.652, 8.721, 11.367], [7.475, 5.093, 9.002], [6.113, 8.684, 7.821], [2.538, 2.2, 9.485], [6.251, 3.998, 9.296], [8.802, 5.803, 12.008], [4.323, 5.068, 5.931], [0.46, 9.466, 12.082], [1.917, 9.593, 11.34], [1.948, 2.142, 13.838], [5.189, 3.599, 8.055], [0.982, 2.081, 9.071], [5.562, 2.706, 5.675], [7.291, 6.221, 11.567], [8.28, 10.356, 7.404], [6.781, 0.897, 12.082], [6.818, 10.139, 8.088], [4.544, 0.043, 5.285], [3.335, 1.744, 10.823], [2.457, 3.428, 13.037], [5.665, 9.089, 12.049], [9.725, 9.085, 9.77], [5.759, 1.071, 5.838], [3.595, 9.379, 7.435], [4.648, 6.695, 11.876], [6.868, 2.63, 9.951], [9.48, 6.137, 7.058], [7.062, 2.868, 14.277], [8.721, 3.647, 7.408], [3.735, 7.748, 5.426], [1.739, 9.234, 9.77], [0.486, 8.895, 5.801], [0.078, 2.386, 10.366], [9.701, 7.145, 11.733], [1.92, 6.02, 6.606], [4.563, 8.34, 8.239], [9.43, 4.622, 11.076], [1.916, 9.595, 5.356], [5.392, 4.71, 10.452], [0.292, 7.362, 5.232], [4.479, 8.243, 11.418], [6.355, 1.208, 10.538], [8.717, 0.44, 5.933], [3.476, 9.358, 5.807], [0.119, 4.393, 5.649], [10.071, 3.192, 6.644], [10.376, 3.417, 11.602], [9.642, 1.796, 5.931], [0.574, 0.648, 8.431], [3.015, 8.619, 12.009], [2.407, 0.606, 11.525], [3.567, 2.898, 11.919], [8.234, 5.179, 7.545], [8.346, 9.355, 11.999], [5.866, 0.78, 7.434], [6.585, 5.916, 23.272], [8.432, 0.518, 19.117], [4.836, 7.029, 22.981], [6.65, 7.112, 19.066], [6.584, 4.543, 24.744], [4.981, 4.515, 20.624], [1.338, 3.252, 24.372], [3.334, 6.014, 17.444], [3.087, 4.543, 24.743], [6.645, 0.399, 21.153], [8.336, 8.502, 24.368], [8.715, 0.719, 16.826], [1.339, 9.758, 22.786], [1.448, 2.994, 19.545], [8.274, 4.415, 20.673], [9.992, 3.3, 21.061], [3.085, 5.916, 23.27], [3.085, 9.793, 24.744], [10.086, 0.669, 23.268], [10.086, 4.546, 24.745], [3.086, 2.102, 24.799], [6.586, 7.352, 24.797], [1.234, 9.585, 20.665], [1.337, 4.507, 22.788], [10.009, 6.937, 19.295], [9.971, 5.754, 21.038], [1.167, 0.429, 19.086], [0.917, 8.476, 18.828], [1.475, 6.132, 19.508], [8.334, 4.507, 22.789], [8.336, 3.252, 24.372], [6.571, 8.456, 20.692], [10.086, 2.104, 24.796], [3.085, 7.352, 24.795], [4.836, 1.781, 22.982], [10.086, 7.355, 24.796], [3.169, 5.257, 21.152], [4.758, 8.016, 19.027], [8.335, 3.035, 19.172], [8.334, 9.757, 22.784], [8.425, 8.22, 19.02], [10.076, 0.472, 21.14], [5.102, 0.413, 19.065], [3.107, 0.469, 21.072], [8.335, 7.032, 22.981], [10.215, 2.135, 17.538], [6.568, 5.768, 21.105], [6.745, 1.674, 19.56], [10.073, 8.391, 20.937], [6.476, 3.167, 20.876], [10.153, 1.912, 19.633], [6.586, 0.666, 23.272], [10.48, 5.556, 17.613], [9.212, 1.45, 15.063], [10.085, 9.795, 24.738], [1.337, 8.502, 24.368], [4.836, 9.754, 22.787], [1.337, 1.784, 22.981], [8.359, 9.506, 20.632], [1.251, 4.564, 20.718], [4.837, 4.505, 22.786], [6.587, 2.102, 24.798], [6.586, 9.793, 24.743], [4.836, 8.5, 24.371], [8.241, 5.682, 19.048], [8.336, 1.783, 22.981], [3.086, 0.667, 23.272], [2.777, 7.493, 18.697], [1.336, 7.032, 22.98], [4.769, 9.515, 20.584], [10.085, 5.918, 23.272], [4.837, 3.251, 24.37], [8.725, 3.399, 14.432], [0.315, 1.104, 13.959], [8.64, 3.9, 16.315], [2.916, 1.605, 19.362], [4.644, 9.58, 16.164], [6.898, 10.351, 16.708], [2.933, 8.462, 20.586], [4.579, 1.836, 15.526], [7.106, 4.162, 17.509], [6.737, 7.451, 17.029], [5.668, 4.83, 13.157], [9.976, 9.777, 16.944], [5.611, 5.215, 18.746], [6.119, 8.549, 15.655], [5.07, 0.758, 16.963], [9.752, 2.54, 12.819], [5.33, 4.348, 16.252], [3.098, 0.846, 17.461], [4.215, 6.017, 13.817], [2.487, 8.589, 16.99], [3.982, 4.337, 17.488], [4.127, 3.248, 19.176], [2.319, 3.521, 16.852], [1.375, 0.29, 15.517], [3.247, 4.39, 14.046], [0.301, 3.986, 15.042], [2.6, 1.857, 15.652], [5.214, 3.429, 14.434], [1.389, 10.032, 17.214], [7.047, 9.526, 14.204], [6.382, 2.177, 17.604], [5.144, 7.408, 14.675], [0.233, 3.936, 16.816]]}, "structure_after_r2SCAN": {"cell_angstrom": [10.5, 10.5, 30.0], "elements": "O O Si O O O O O O Si Si Si Si O O Si O Si O O O Si Si O O Si O O Si O O O O Si O Si Si O O Si O O O O O O O O Si O O O Si O O O O Si Si Si Si O Si Si O O O O O Si O O Hf O O Hf O Hf Hf O O O Hf Hf O O Hf O Hf O Hf O O O Hf O Hf O O O O O Hf O O O O O O O O O O O O O O O O Hf O O Hf Hf O O O Hf O O Hf Hf O O O Hf O O Hf Hf O Hf Hf Hf Nb Mg O Mg O O O O Mg O O O O Nb Nb O O O Mg O Nb O O O O O Mg Mg Nb O O O Nb", "tags": "110010010100100011101110111010101001111001101001011001010110000100111010212121212121211122222212111112212222111211112111111211222211222212212122111111111111111111111111111111111", "positions_angstrom": [[1.182, 4.171, 12.046], [4.436, 8.542, 9.811], [0.344, 5.976, 6.128], [9.718, 9.804, 5.317], [4.716, 1.216, 10.422], [4.152, 6.838, 7.815], [7.251, 0.693, 5.201], [8.658, 5.324, 13.429], [0.529, 8.757, 7.435], [6.936, 9.922, 12.641], [0.458, 9.596, 8.808], [3.5, 6.407, 6.388], [5.775, 5.611, 11.744], [6.832, 5.11, 6.678], [0.654, 3.058, 7.86], [5.507, 4.121, 6.547], [6.906, 10.489, 9.656], [9.621, 8.779, 11.352], [7.458, 5.108, 8.992], [6.113, 8.684, 7.821], [2.49, 2.248, 9.511], [6.246, 4.005, 9.301], [8.717, 5.89, 11.918], [4.323, 5.068, 5.931], [0.444, 9.457, 12.063], [1.892, 9.637, 11.346], [1.825, 2.352, 13.879], [5.189, 3.599, 8.055], [0.938, 2.091, 9.094], [5.562, 2.706, 5.675], [7.209, 6.313, 11.478], [8.28, 10.356, 7.404], [6.765, 0.949, 12.071], [6.818, 10.139, 8.088], [4.544, 0.043, 5.285], [3.29, 1.808, 10.851], [2.363, 3.575, 13.006], [5.683, 9.112, 12.02], [9.692, 9.146, 9.754], [5.759, 1.071, 5.838], [3.595, 9.379, 7.435], [4.567, 6.757, 11.763], [6.883, 2.633, 9.918], [9.48, 6.137, 7.058], [6.877, 3.114, 14.315], [8.721, 3.647, 7.408], [3.735, 7.748, 5.426], [1.728, 9.243, 9.779], [0.486, 8.895, 5.801], [0.012, 2.411, 10.383], [9.647, 7.193, 11.638], [1.92, 6.02, 6.606], [4.563, 8.34, 8.239], [9.327, 4.676, 11.024], [1.916, 9.595, 5.356], [5.388, 4.673, 10.49], [0.292, 7.362, 5.232], [4.463, 8.325, 11.389], [6.33, 1.238, 10.528], [8.717, 0.44, 5.933], [3.476, 9.358, 5.807], [0.119, 4.393, 5.649], [10.071, 3.192, 6.644], [10.274, 3.488, 11.589], [9.642, 1.796, 5.931], [0.574, 0.648, 8.431], [3.022, 8.706, 12.023], [2.36, 0.658, 11.529], [3.483, 2.972, 11.942], [8.234, 5.179, 7.545], [8.344, 9.407, 12.059], [5.866, 0.78, 7.434], [6.284, 6.413, 23.345], [8.119, 1.008, 19.217], [4.535, 7.527, 23.054], [6.35, 7.572, 19.157], [6.283, 5.04, 24.817], [4.706, 4.963, 20.702], [1.037, 3.75, 24.445], [3.084, 6.379, 17.625], [2.786, 5.041, 24.816], [6.34, 0.898, 21.223], [8.036, 9.0, 24.441], [8.36, 1.177, 16.948], [1.038, 10.255, 22.858], [1.18, 3.49, 19.617], [7.976, 4.904, 20.747], [9.698, 3.793, 21.121], [2.784, 6.413, 23.342], [2.785, 10.29, 24.817], [9.785, 1.167, 23.341], [9.785, 5.043, 24.818], [2.786, 2.6, 24.872], [6.286, 7.85, 24.87], [0.925, 10.057, 20.741], [1.037, 5.004, 22.861], [9.703, 7.417, 19.358], [9.659, 6.247, 21.117], [0.878, 0.917, 19.18], [0.626, 8.951, 18.921], [1.143, 6.622, 19.594], [8.034, 5.005, 22.862], [8.036, 3.749, 24.444], [6.268, 8.936, 20.79], [9.785, 2.601, 24.869], [2.784, 7.849, 24.867], [4.535, 2.278, 23.054], [9.785, 7.852, 24.869], [2.881, 5.71, 21.188], [4.466, 8.454, 19.121], [8.012, 3.525, 19.247], [8.034, 10.254, 22.857], [8.1, 8.698, 19.101], [9.783, 0.963, 21.22], [4.881, 0.8, 19.09], [2.843, 0.957, 21.132], [8.035, 7.529, 23.053], [9.923, 2.619, 17.639], [6.262, 6.258, 21.165], [6.414, 2.17, 19.638], [9.761, 8.875, 21.008], [6.206, 3.648, 21.001], [9.858, 2.394, 19.714], [6.285, 1.164, 23.344], [10.227, 5.979, 17.644], [9.011, 1.803, 15.183], [9.784, 10.293, 24.81], [1.036, 9.0, 24.441], [4.535, 10.251, 22.86], [1.037, 2.281, 23.054], [8.043, 9.99, 20.709], [0.95, 5.054, 20.791], [4.536, 5.002, 22.859], [6.286, 2.6, 24.87], [6.286, 10.291, 24.816], [4.536, 8.997, 24.443], [7.967, 6.157, 19.109], [8.035, 2.28, 23.053], [2.785, 1.164, 23.345], [2.496, 7.928, 18.78], [1.035, 7.53, 23.052], [4.47, 9.979, 20.665], [9.784, 6.415, 23.345], [4.536, 3.748, 24.443], [8.537, 3.669, 14.477], [0.12, 1.455, 14.095], [8.412, 4.323, 16.308], [2.612, 2.068, 19.405], [4.378, 9.945, 16.121], [6.644, 10.642, 16.701], [2.633, 8.945, 20.656], [4.354, 2.215, 15.665], [6.927, 4.597, 17.571], [6.407, 7.81, 17.098], [5.592, 5.06, 13.204], [9.673, 10.289, 17.137], [5.363, 5.621, 18.83], [5.847, 8.853, 15.663], [4.856, 1.058, 17.026], [9.61, 2.724, 12.858], [5.122, 4.737, 16.322], [2.847, 1.204, 17.554], [4.085, 6.256, 13.742], [2.189, 8.981, 17.082], [3.78, 4.722, 17.567], [3.98, 3.587, 19.245], [2.113, 3.911, 16.943], [1.092, 0.687, 15.644], [3.134, 4.602, 13.972], [0.13, 4.244, 15.098], [2.38, 2.224, 15.752], [5.054, 3.723, 14.532], [1.103, 10.455, 17.337], [6.926, 9.68, 14.228], [6.293, 2.465, 17.59], [4.904, 7.692, 14.665], [0.01, 4.345, 16.875]]}, "run_times": ["melt and quench of 2 cells with the learned potential PET-MAD, 64 runs (177 atoms): 2,523 to 6,088 s each on 4 vCPUs (AMD EPYC, Intel Xeon).", "r²SCAN relaxation, 128 runs (177 atoms): 108 to 919 s each on 16 vCPUs (AMD EPYC, Intel Xeon).", "HSE06 single point, 4 runs (177 atoms): 481 to 632 s each on 16 vCPUs (AMD EPYC)."]}